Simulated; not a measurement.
{"formula": "VRhIr6", "space_group": "P4/mmm", "property": "plasma frequency and Fermi velocity", "method": {"name": "r²SCAN", "program": "The DFT code and BoltzTraP2 26.3.1", "known_error": "In our tests on 28 metals, its plasma frequencies missed the measured ones by 13% in the median and were mostly too high, most of all in the magnets Fe and FeSn, at 1.7 and 2.6 times the measured."}, "notes": ["BoltzTraP2 interpolated the bands from 2907 irreducible k-points. The sums over the Fermi surface are at 300 K, without spin–orbit coupling. The plasma frequency is Drude's, unscreened. All electrons are taken to have one mean free path λ, which isn't calculated. Correlations that make electrons heavier are left out."], "values": {"plasma_frequency_eV": 6.6, "rms_fermi_velocity_1e5_m_per_s": 5.21, "resistivity_times_mean_free_path_1e-16_ohm_m2": 6.44, "lowest_plasma_frequency_eV": 6.18, "highest_plasma_frequency_eV": 6.79, "resistivity_times_mean_free_path_along_best_axis_1e-16_ohm_m2": 6.35, "resistivity_times_mean_free_path_along_worst_axis_1e-16_ohm_m2": 6.64}, "structure": {"cell": {"a": 3.821, "c": 7.643}, "sites": [["V", "1a", 0, 0, 0], ["Rh", "1b", 0, 0, 0.5], ["Ir", "1c", 0.5, 0.5, 0], ["Ir", "1d", 0.5, 0.5, 0.5], ["Ir", "4i", 0, 0.5, 0.2454]], "relaxed_in": "r²SCAN", "starting_structure": "a calculated one from the Alexandria database"}, "ground_state": {"method": "r²SCAN", "program": "dft", "energy_above_hull_meV_per_atom": 25, "magnetic_order": "none"}, "notes_on_the_results": {"notes": ["The plasma frequency is 6.79 eV in the ab plane and 6.18 along c, with a root mean square of 6.60. On their own k-mesh, these sums have 0.86 states per eV and atom at the Fermi level.", "The resistivity times λ is 6.35 × 10⁻¹⁶ Ω m² in the ab plane and 6.64 along c, with a harmonic mean of 6.44."]}, "run_times": {"this_property": ["r²SCAN single point with band energies, 2 runs (8 atoms, 384 k-points): 14 s (bands at 75 k-points) and 14 s (bands at 175 k-points) on 4 vCPUs (AMD EPYC).", "r²SCAN single point with band energies, 9 runs (8 atoms, 384 k-points): from 10 s (bands at 440 k-points) to 16 s (bands at 1,105 k-points) on 16 vCPUs (AMD EPYC), summing to 2.0 min.", "BoltzTraP2, band interpolation and Boltzmann transport, 5 runs (8 atoms, 12 bands): from 7 s (175 irreducible k-points) to 67 s (2,907 irreducible k-points) on 4 vCPUs (AMD EPYC), summing to 1.8 min.", "Together these used 42 vCPU-minutes."]}}